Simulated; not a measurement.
{"formula": "Y7Ir2Se2", "space_group": "Imm2", "property": "Mössbauer parameters", "of": {"nucleus": "193Ir"}, "method": {"name": "r²SCAN", "program": "dft", "known_error": "These runs use's own PAW data, which differ from the ground state's."}, "notes": ["Spin–orbit coupling is left out, which can move the gradients at and beside Ir. In our tests it moved some heavy elements' by next to nothing, and Bi's in Bi₂Se₃ by over half.", "Where the asymmetry is near 1, the signs and Vzz's axis say little."], "structure": {"cell": {"a": 3.923, "b": 15.233, "c": 9.252}, "sites": [["Y", "2a", 0, 0, 0], ["Y", "4d", 0, 0.1235, 0.4068], ["Y", "4d", 0, 0.3162, 0.6195], ["Y", "4d", 0, 0.3605, 0.2548], ["Ir", "4d", 0, 0.2408, 0.9209], ["Se", "2a", 0, 0, 0.6559], ["Se", "2b", 0, 0.5, 0.7515]], "relaxed_in": "r²SCAN", "starting_structure": "a calculated one, made by putting other elements into a structure from the Materials Project or the Crystallography Open Database and relaxing it with the learned potential PET-OMat"}, "values": {"sites": {"Ir": {"isomer_shift_mm_per_s": 2.44, "quadrupole_splitting_mm_per_s": 4.78, "Vzz_1e21_V_per_m2": 27.2, "asymmetry": 0.95, "Vzz_axis": "along a"}}}, "ground_state": {"method": "r²SCAN", "program": "dft", "energy_above_hull_meV_per_atom": 13, "magnetic_order": "none"}, "notes_on_the_results": {"notes": ["The parameters are for atoms at rest. Velocities are for the γ ray of 73 keV. The splitting has the sign of eQVzz, for the ground level's tabulated quadrupole moment Q of +751 mb (Stone, IAEA, INDC(NDS)-0833, 2021).", "By Löwdin's projections in the DFT code, Ir's d orbitals hold 8.11 electrons, and dxy + dx²−y² − (dxz + dyz)/2 − dz² is −0.01, with z along the axis of Vzz. These counts move charge from anions to cations, so they compare only between sites with like neighbours, and to about 0.03 electron. A positive imbalance makes Vzz more positive, but uneven p orbitals, which aren't counted, often outweigh it.", "The isomer shift is against Ir metal, from the density at the nucleus by a straight line that is fitted to the measured shifts of 7 sites. So few sites make the known error itself unsure, and five of them are complex ions, which we calculated in salts of our own choice."]}, "run_times": {"this_property": ["r²SCAN single point with electric field gradients (11 atoms, 864 k-points): 4.5 min on 4 vCPUs (Intel Xeon).", "r²SCAN single point with electric field gradients on a coarser k-mesh as a check (11 atoms, 400 k-points): 2.4 min on 4 vCPUs (Intel Xeon).", "r²SCAN single point (11 atoms, 400 k-points): 26 s on 16 vCPUs (AMD EPYC).", "Together these used 35 vCPU-minutes."]}}